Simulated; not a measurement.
{"series": "A surface atom hands back one end group and leaves with two (the atom's end groups: F₃; the atom's bonds to the solid: 1; the earlier steps: 2 × HF; the group that moves: F)", "what_changes": "the surface and its site", "about": "These values are gathered from the members' own records, and the series may have further members that aren't given here. A pair of members is compared in the methods that have both. The methods disagree on it if two put it in opposite orders, each by more than any stated margin, and it's otherwise too close to tell if one is within that margin. Signs are counted likewise. A percentage is null where the mean size is within the margin. Agreement between methods doesn't show that they're right.", "quantities": [{"quantity": "the barrier from the lowest earlier minimum on the surface to the saddle, in eV", "methods_and_checks": ["Plane-wave PAW DFT on slabs in the DFT code, with no zero-point terms. A learned potential proposed the structures, r²SCAN+rVV10 converged them, and any other method is a single point on those. Against seven measured activation energies of eliminations from silanes, halodisilanes and germanes in the gas, r²SCAN+rVV10 with zero-point terms was off by 0.18 eV on average (8%), and missed our mark on the changes between like reactions (0.28 eV off, or about 100% of their mean size). On those molecules ωB97M-V (7%) and CCSD(T) (5%) met our marks. Taking SiF₂, SiCl₂, GeCl₂ or GeBr₂ out of a whole dimer on a perfect (100) terrace needed about twice the energy that their measured desorption temperatures imply (2.1 eV or 93% more, for an assumed prefactor of 10¹⁴ per second), which missed our mark, so a real face probably loses them by another route. RPBE has no dispersion term, so can put a state that dispersion binds, as it does a large adsorbed molecule, far too high. The methods' agreement is therefore also counted without it. A value “on a cluster” is a hybrid's on the slab, corrected to the named method on a cluster that is cut from it, and so isn't independent of that hybrid's."], "members": [{"member": "Si(100)-(2×1), with one H on each dimer atom; site 1; (*Si)SiF₃", "note": "Its own record lists a doubt. Earlier steps left its group in a pit, and the value includes the relief of any strain there.", "r²SCAN+rVV10": 2.21, "CCSD(T) on a cluster": 2.34, "HSE06-D3(BJ)": 2.24, "rev-vdW-DF2": 1.91, "RPBE": 1.93, "ωB97M-V": 2.11}, {"member": "Si(111), with one H on each top Si atom; site 1; (*Si)SiF₃", "note": "Earlier steps left its group in a pit, and the value includes the relief of any strain there.", "r²SCAN+rVV10": 2.44, "CCSD(T) on a cluster": 2.57, "HSE06-D3(BJ)": 2.47, "rev-vdW-DF2": 2.1, "RPBE": 2.12, "ωB97M-V on a cluster": 2.35}], "agreement": {"margin": 0.03, "all methods but CCSD(T) on a cluster and RPBE and ωB97M-V on a cluster": {"on_each_member's_sign": {"agree": 2, "disagree": 0}, "on_each_pair's_order": {"agree": 1, "disagree": 0}}, "all methods": {"on_each_member's_sign": {"agree": 2, "disagree": 0}, "on_each_pair's_order": {"agree": 1, "disagree": 0}}, "HSE06-D3(BJ) against r²SCAN+rVV10": {"on_each_member's_sign": {"agree": 2, "disagree": 0}, "on_each_pair's_order": {"agree": 1, "disagree": 0}, "mean_difference": 0.03, "mean_absolute_difference_as_percent_of_the_mean_size": 1.3, "mean_absolute_difference_in_changes_between_members_as_percent_of_their_mean_size": 0.0}, "rev-vdW-DF2 against r²SCAN+rVV10": {"on_each_member's_sign": {"agree": 2, "disagree": 0}, "on_each_pair's_order": {"agree": 1, "disagree": 0}, "mean_difference": -0.32, "mean_absolute_difference_as_percent_of_the_mean_size": 13.8, "mean_absolute_difference_in_changes_between_members_as_percent_of_their_mean_size": 17.4}, "CCSD(T) on a cluster against r²SCAN+rVV10": {"on_each_member's_sign": {"agree": 2, "disagree": 0}, "on_each_pair's_order": {"agree": 1, "disagree": 0}, "mean_difference": 0.13, "mean_absolute_difference_as_percent_of_the_mean_size": 5.6, "mean_absolute_difference_in_changes_between_members_as_percent_of_their_mean_size": 0.0}, "RPBE against r²SCAN+rVV10": {"on_each_member's_sign": {"agree": 2, "disagree": 0}, "on_each_pair's_order": {"agree": 1, "disagree": 0}, "mean_difference": -0.3, "mean_absolute_difference_as_percent_of_the_mean_size": 12.9, "mean_absolute_difference_in_changes_between_members_as_percent_of_their_mean_size": 17.4}}}, {"quantity": "the largest rise on the whole way from the reactants to the products, any desorption included, in eV", "methods_and_checks": ["Plane-wave PAW DFT on slabs in the DFT code, with no zero-point terms. A learned potential proposed the structures, r²SCAN+rVV10 converged them, and any other method is a single point on those. Against seven measured activation energies of eliminations from silanes, halodisilanes and germanes in the gas, r²SCAN+rVV10 with zero-point terms was off by 0.18 eV on average (8%), and missed our mark on the changes between like reactions (0.28 eV off, or about 100% of their mean size). On those molecules ωB97M-V (7%) and CCSD(T) (5%) met our marks. Taking SiF₂, SiCl₂, GeCl₂ or GeBr₂ out of a whole dimer on a perfect (100) terrace needed about twice the energy that their measured desorption temperatures imply (2.1 eV or 93% more, for an assumed prefactor of 10¹⁴ per second), which missed our mark, so a real face probably loses them by another route. RPBE has no dispersion term, so can put a state that dispersion binds, as it does a large adsorbed molecule, far too high. The methods' agreement is therefore also counted without it. A value “on a cluster” is a hybrid's on the slab, corrected to the named method on a cluster that is cut from it, and so isn't independent of that hybrid's."], "members": [{"member": "Si(100)-(2×1), with one H on each dimer atom; site 1; (*Si)SiF₃", "note": "Its own record lists a doubt. Earlier steps left its group in a pit, and the value includes the relief of any strain there.", "r²SCAN+rVV10": 2.27, "CCSD(T) on a cluster": 2.34, "HSE06-D3(BJ)": 2.25, "rev-vdW-DF2": 1.91, "RPBE": 1.93, "ωB97M-V": 2.11}, {"member": "Si(111), with one H on each top Si atom; site 1; (*Si)SiF₃", "note": "Earlier steps left its group in a pit, and the value includes the relief of any strain there.", "r²SCAN+rVV10": 2.44, "CCSD(T) on a cluster": 2.57, "HSE06-D3(BJ)": 2.47, "rev-vdW-DF2": 2.1, "RPBE": 2.12, "ωB97M-V on a cluster": 2.35}], "agreement": {"margin": 0.03, "all methods but CCSD(T) on a cluster and RPBE and ωB97M-V on a cluster": {"on_each_member's_sign": {"agree": 2, "disagree": 0}, "on_each_pair's_order": {"agree": 1, "disagree": 0}}, "all methods": {"on_each_member's_sign": {"agree": 2, "disagree": 0}, "on_each_pair's_order": {"agree": 1, "disagree": 0}}, "HSE06-D3(BJ) against r²SCAN+rVV10": {"on_each_member's_sign": {"agree": 2, "disagree": 0}, "on_each_pair's_order": {"agree": 1, "disagree": 0}, "mean_difference": 0.005, "mean_absolute_difference_as_percent_of_the_mean_size": 1.1, "mean_absolute_difference_in_changes_between_members_as_percent_of_their_mean_size": 29.4}, "rev-vdW-DF2 against r²SCAN+rVV10": {"on_each_member's_sign": {"agree": 2, "disagree": 0}, "on_each_pair's_order": {"agree": 1, "disagree": 0}, "mean_difference": -0.35, "mean_absolute_difference_as_percent_of_the_mean_size": 14.9, "mean_absolute_difference_in_changes_between_members_as_percent_of_their_mean_size": 11.8}, "CCSD(T) on a cluster against r²SCAN+rVV10": {"on_each_member's_sign": {"agree": 2, "disagree": 0}, "on_each_pair's_order": {"agree": 1, "disagree": 0}, "mean_difference": 0.1, "mean_absolute_difference_as_percent_of_the_mean_size": 4.2, "mean_absolute_difference_in_changes_between_members_as_percent_of_their_mean_size": 35.3}, "RPBE against r²SCAN+rVV10": {"on_each_member's_sign": {"agree": 2, "disagree": 0}, "on_each_pair's_order": {"agree": 1, "disagree": 0}, "mean_difference": -0.33, "mean_absolute_difference_as_percent_of_the_mean_size": 14.0, "mean_absolute_difference_in_changes_between_members_as_percent_of_their_mean_size": 11.8}}}, {"quantity": "the reaction energy, in eV", "methods_and_checks": ["Plane-wave PAW DFT on slabs in the DFT code, with no zero-point terms. A learned potential proposed the structures, r²SCAN+rVV10 converged them, and any other method is a single point on those. Against seven measured activation energies of eliminations from silanes, halodisilanes and germanes in the gas, r²SCAN+rVV10 with zero-point terms was off by 0.18 eV on average (8%), and missed our mark on the changes between like reactions (0.28 eV off, or about 100% of their mean size). On those molecules ωB97M-V (7%) and CCSD(T) (5%) met our marks. Taking SiF₂, SiCl₂, GeCl₂ or GeBr₂ out of a whole dimer on a perfect (100) terrace needed about twice the energy that their measured desorption temperatures imply (2.1 eV or 93% more, for an assumed prefactor of 10¹⁴ per second), which missed our mark, so a real face probably loses them by another route. RPBE has no dispersion term, so can put a state that dispersion binds, as it does a large adsorbed molecule, far too high. The methods' agreement is therefore also counted without it. A value “on a cluster” is a hybrid's on the slab, corrected to the named method on a cluster that is cut from it, and so isn't independent of that hybrid's."], "members": [{"member": "Si(100)-(2×1), with one H on each dimer atom; site 1; (*Si)SiF₃", "note": "Its own record lists a doubt. Earlier steps left its group in a pit, and the value includes the relief of any strain there.", "r²SCAN+rVV10": 2.27, "CCSD(T) on a cluster": 2.1, "HSE06-D3(BJ)": 2.25, "rev-vdW-DF2": 1.82, "RPBE": 1.22, "ωB97M-V": 1.92}, {"member": "Si(111), with one H on each top Si atom; site 1; (*Si)SiF₃", "note": "Earlier steps left its group in a pit, and the value includes the relief of any strain there.", "r²SCAN+rVV10": 2.18, "CCSD(T) on a cluster": 2.03, "HSE06-D3(BJ)": 2.18, "rev-vdW-DF2": 1.75, "RPBE": 1.24, "ωB97M-V on a cluster": 1.85}], "agreement": {"margin": 0.03, "all methods but CCSD(T) on a cluster and RPBE and ωB97M-V on a cluster": {"on_each_member's_sign": {"agree": 2, "disagree": 0}, "on_each_pair's_order": {"agree": 1, "disagree": 0}}, "all methods": {"on_each_member's_sign": {"agree": 2, "disagree": 0}, "on_each_pair's_order": {"agree": 0, "disagree": 0, "too_close_to_tell": 1}}, "HSE06-D3(BJ) against r²SCAN+rVV10": {"on_each_member's_sign": {"agree": 2, "disagree": 0}, "on_each_pair's_order": {"agree": 1, "disagree": 0}, "mean_difference": -0.01, "mean_absolute_difference_as_percent_of_the_mean_size": 0.4, "mean_absolute_difference_in_changes_between_members_as_percent_of_their_mean_size": 22.2}, "rev-vdW-DF2 against r²SCAN+rVV10": {"on_each_member's_sign": {"agree": 2, "disagree": 0}, "on_each_pair's_order": {"agree": 1, "disagree": 0}, "mean_difference": -0.44, "mean_absolute_difference_as_percent_of_the_mean_size": 19.8, "mean_absolute_difference_in_changes_between_members_as_percent_of_their_mean_size": 22.2}, "CCSD(T) on a cluster against r²SCAN+rVV10": {"on_each_member's_sign": {"agree": 2, "disagree": 0}, "on_each_pair's_order": {"agree": 1, "disagree": 0}, "mean_difference": -0.16, "mean_absolute_difference_as_percent_of_the_mean_size": 7.2, "mean_absolute_difference_in_changes_between_members_as_percent_of_their_mean_size": 22.2}, "RPBE against r²SCAN+rVV10": {"on_each_member's_sign": {"agree": 2, "disagree": 0}, "on_each_pair's_order": {"agree": 0, "disagree": 0, "too_close_to_tell": 1}, "mean_difference": -0.995, "mean_absolute_difference_as_percent_of_the_mean_size": 44.7, "mean_absolute_difference_in_changes_between_members_as_percent_of_their_mean_size": 122.2}}}]}